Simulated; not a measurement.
{"formula": "La2B3C2", "space_group": "P2/m", "property": "Bader charges", "method": {"name": "r²SCAN, with Bader's analysis of the density", "program": "our DFT code", "known_error": "In our tests on over 100 crystals, our DFT code's and VASP's mean charges of an element differed by 0.01 e in the median, and by about 0.3 e at most, in perchlorates, where our DFT code's match a calculation with all the electrons."}, "notes": ["Sites are numbered by element in the order of the structure's list, and are given only where an element's atoms differ by 0.05 e or more.", "A Bader charge is not an oxidation state: in a salt it's usually smaller, and in an alloy it also counts how the atoms share the space.", "Our own script averages the atoms' charges, and gives any maximum of the density on a bond between two like atoms of a non-metal or metalloid to those atoms.", "Electrons between the atoms, as in an electride, count as an atom's unless the density has a maximum there."], "caution": "The crystal's structure or ground state is in some doubt; see the notes after the results.", "values": {"mean_charges_e": {"La": 1.54, "B": 0.75, "C": -2.66}, "charges_of_unlike_sites_e": {"B1": 1.69, "B2": 0.27}, "mean_basin_volumes_Å3": {"La": 21.7, "B": 8.3, "C": 18.1}}, "structure": {"cell": {"a": 3.887, "b": 3.874, "c": 7.253, "beta": 107.03}, "sites": [["La", "2m", 0.3133, 0, 0.7343], ["B", "1b", 0, 0.5, 0], ["B", "2n", 0.3039, 0.5, 0.4174], ["C", "2n", 0.1545, 0.5, 0.2058]], "relaxed_in": "r²SCAN", "starting_structure": "a calculated one from the Alexandria database"}, "ground_state": {"method": "r²SCAN", "program": "our DFT code", "energy_above_hull_meV_per_atom": 35, "magnetic_order": "ferromagnetic"}, "notes_on_the_results": {"notes": ["The remaining notes are on the crystal's structure and ground state.", "DFT often gives a metal weak moments that the real one lacks, so this one's may not be real."]}, "run_times": {"this_property": ["Our DFT code, r²SCAN single point with Bader charges (7 atoms, 880 k-points, spin-polarised): 50 s on 16 vCPUs (Intel Xeon)."]}}